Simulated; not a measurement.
{"material": "Ba(110) on ZrSi(111) (FeB structure)", "family": "metal films on silicides and a germanide", "design": {"metal": "Ba(110)", "substrate": "ZrSi(111)"}, "interface": "Ba(110) on ZrSi(111) (FeB structure)", "metal_structure": "bcc", "model": "A clean film on a clean face, at 0 K. It is strained to a common cell with at least six of its atoms to a layer, and never to a smaller one or a multiple of that, even where the two lattices match, so it usually meets the face at many different sites. The work of adhesion is the work to part them, or twice the metal's surface energy if that is less. The contact angle follows from it by the Young–Dupré equation.", "method": "r²SCAN+rVV10 with PAW at 450 eV, in the DFT code. The learned potential PET-MAD searched for the face's reconstruction and the film's placing, and DFT relaxed the lowest that it found, with the ceramic's lower half held and the film's outer layers rigid. There is no dipole correction. Each material's crystal and surface energy, and an insulator's band edges, were calculated once beforehand, and aren't among this design's timed runs.", "check_against_measurements": {"summary": "No measurement of wetting was found for these crystals, so the values are unchecked. On insulating oxides and halides, the same method's changes were 0.73 J/m² off, against 0.84 for predicting none.", "properties": {}}, "known_limit": "The work to part is the strained film's, while the metal's surface energy is the unstrained one. The contact angle, the cap on the work of adhesion and any interface energy therefore mix the two, and may be biased where the strain changes the film's area by over 5%, as it does in this cell. The size of that bias wasn't calculated.", "caution": "Some of these results are doubtful; see the notes after them.", "work_of_adhesion_J_per_m2": 0.8, "work_to_part_J_per_m2": 1.49, "work_to_part_before_sides_relax_J_per_m2": 1.65, "work_to_part_by_PET_MAD_J_per_m2": 1.26, "given_back_as_sides_relax_J_per_m2": {"film": 0.12, "ceramic": 0.04}, "contact_angle_degrees": 0, "metal_surface_energy_J_per_m2": 0.4, "ceramic_surface_energy_mean_of_both_faces_J_per_m2": 2.1, "first_layer_above_highest_ceramic_atom_angstrom": 2.02, "first_layer_to_nearest_ceramic_atom": {"Ba–Si": {"least_angstrom": 3.12, "mean_angstrom": 3.36, "film_atoms": 8, "film_atoms_near_the_least": 6, "near_means_within_angstrom": 0.35}, "Ba–Zr": {"least_angstrom": 3.35, "mean_angstrom": 3.57, "film_atoms": 8, "film_atoms_near_the_least": 6, "near_means_within_angstrom": 0.35}}, "in_the_top_angstrom_of_a_cell_of_the_bare_face": "2 Si and 1 Zr", "area_angstrom2": 149.4, "film_principal_strains": [0.0501, 0.0026], "angle_as_laid_between_film_shortest_in_plane_bond_and_face_shortest_repeat_degrees": 12.4, "k_mesh": [3, 2, 1], "crystals": ["ZrSi is indexed in Pnma, with a = 6.993 Å, b = 3.785 Å, c = 5.306 Å, as DFT relaxed it. It started from the Materials Project's entry mp-893, which PET-MAD relaxed first."], "structure_relaxed_by_PET_MAD": {"cell_angstrom": [[-6.15, -6.264, 0.0], [11.556, -12.528, 0.0], [0.0, 0.0, 31.781]], "elements": ["Si", "Si", "Si", "Zr", "Zr", "Zr", "Si", "Si", "Si", "Zr", "Zr", "Zr", "Zr", "Zr", "Zr", "Si", "Si", "Si", "Zr", "Zr", "Zr", "Si", "Si", "Si", "Si", "Si", "Si", "Zr", "Zr", "Zr", "Si", "Si", "Si", "Zr", "Zr", "Zr", "Zr", "Zr", "Zr", "Si", "Si", "Si", "Zr", "Zr", "Zr", "Si", "Si", "Si", "Si", "Si", "Si", "Zr", "Zr", "Zr", "Si", "Si", "Si", "Zr", "Zr", "Zr", "Zr", "Zr", "Zr", "Si", "Si", "Si", "Zr", "Zr", "Zr", "Si", "Si", "Si", "Ba", "Ba", "Ba", "Ba", "Ba", "Ba", "Ba", "Ba", "Ba", "Ba", "Ba", "Ba", "Ba", "Ba", "Ba", "Ba", "Ba", "Ba", "Ba", "Ba", "Ba", "Ba", "Ba", "Ba", "Ba", "Ba", "Ba", "Ba", "Ba", "Ba", "Ba", "Ba"], "positions_angstrom": [[0.151, -6.78, 5.5], [9.905, -13.044, 5.5], [1.953, -13.044, 5.5], [-2.422, -6.273, 6.171], [7.332, -12.537, 6.171], [5.53, -6.273, 6.171], [3.336, -4.731, 6.109], [-4.617, -4.731, 6.109], [5.137, -10.995, 6.109], [-0.66, -9.169, 6.548], [-2.462, -2.905, 6.548], [7.292, -9.169, 6.548], [2.445, -10.628, 6.793], [0.643, -4.364, 6.793], [4.247, -16.892, 6.793], [-3.339, -8.758, 6.846], [6.415, -15.022, 6.846], [4.613, -8.758, 6.846], [0.583, -0.874, 7.169], [4.187, -13.402, 7.169], [2.385, -7.138, 7.169], [-0.212, -6.841, 7.834], [9.542, -13.105, 7.834], [1.59, -13.105, 7.834], [0.206, -11.11, 8.235], [-1.596, -4.846, 8.235], [8.158, -11.11, 8.235], [3.706, -4.543, 8.864], [-4.246, -4.543, 8.864], [5.508, -10.807, 8.864], [1.463, -2.975, 8.987], [5.066, -15.502, 8.987], [3.264, -9.238, 8.987], [-2.432, -7.413, 9.283], [7.321, -13.677, 9.283], [5.52, -7.413, 9.283], [0.656, -8.779, 9.596], [-1.146, -2.517, 9.599], [2.461, -15.044, 9.594], [-5.076, -7.011, 9.876], [4.697, -13.252, 9.88], [2.885, -6.996, 9.886], [2.475, -11.677, 10.012], [0.666, -5.411, 10.026], [10.422, -11.685, 10.048], [-0.195, -11.34, 10.574], [-1.995, -5.072, 10.577], [7.76, -11.343, 10.586], [-1.592, -9.395, 11.029], [8.182, -15.636, 11.041], [6.36, -9.394, 11.026], [1.953, -2.794, 11.72], [5.576, -15.359, 11.634], [3.762, -9.065, 11.682], [1.553, -7.472, 12.03], [-0.275, -1.201, 12.046], [3.411, -13.731, 11.99], [3.754, -5.624, 12.086], [-4.226, -5.606, 12.009], [5.569, -11.854, 12.094], [-1.15, -7.033, 12.222], [8.592, -13.27, 12.282], [0.727, -13.301, 12.17], [2.9, -11.523, 12.821], [1.086, -5.231, 12.823], [4.695, -17.721, 12.945], [0.699, -9.989, 12.657], [-1.15, -3.757, 12.699], [8.632, -9.936, 12.635], [-1.84, -9.442, 13.407], [7.831, -15.638, 13.425], [6.026, -9.353, 13.421], [3.536, -9.947, 15.538], [-0.054, -12.664, 15.352], [5.052, -14.383, 14.98], [1.564, -17.114, 15.797], [7.621, -18.12, 15.418], [10.158, -14.083, 15.414], [7.643, -22.719, 15.593], [11.683, -19.902, 15.334], [0.204, -9.627, 19.182], [3.267, -6.482, 19.183], [2.539, -13.396, 19.056], [5.547, -10.176, 19.435], [4.622, -17.272, 19.134], [7.636, -14.156, 19.145], [6.783, -21.002, 19.382], [9.996, -17.917, 19.167], [2.945, -9.875, 22.739], [-0.13, -13.007, 22.739], [5.065, -13.79, 22.739], [1.99, -16.922, 22.739], [7.186, -17.705, 22.739], [10.261, -14.573, 22.739], [9.306, -21.62, 22.739], [12.381, -18.488, 22.739], [0.348, -9.484, 26.281], [3.423, -6.352, 26.281], [2.468, -13.399, 26.281], [5.543, -10.267, 26.281], [4.588, -17.314, 26.281], [7.663, -14.182, 26.281], [6.708, -21.229, 26.281], [9.783, -18.097, 26.281]]}, "structure_relaxed_by_DFT": {"cell_angstrom": [[-6.15, -6.264, 0.0], [11.556, -12.528, 0.0], [0.0, 0.0, 31.781]], "elements": ["Si", "Si", "Si", "Zr", "Zr", "Zr", "Si", "Si", "Si", "Zr", "Zr", "Zr", "Zr", "Zr", "Zr", "Si", "Si", "Si", "Zr", "Zr", "Zr", "Si", "Si", "Si", "Si", "Si", "Si", "Zr", "Zr", "Zr", "Si", "Si", "Si", "Zr", "Zr", "Zr", "Zr", "Zr", "Zr", "Si", "Si", "Si", "Zr", "Zr", "Zr", "Si", "Si", "Si", "Si", "Si", "Si", "Zr", "Zr", "Zr", "Si", "Si", "Si", "Zr", "Zr", "Zr", "Zr", "Zr", "Zr", "Si", "Si", "Si", "Zr", "Zr", "Zr", "Si", "Si", "Si", "Ba", "Ba", "Ba", "Ba", "Ba", "Ba", "Ba", "Ba", "Ba", "Ba", "Ba", "Ba", "Ba", "Ba", "Ba", "Ba", "Ba", "Ba", "Ba", "Ba", "Ba", "Ba", "Ba", "Ba", "Ba", "Ba", "Ba", "Ba", "Ba", "Ba", "Ba", "Ba"], "positions_angstrom": [[0.151, -6.78, 5.5], [9.905, -13.044, 5.5], [1.953, -13.044, 5.5], [-2.422, -6.273, 6.171], [7.332, -12.537, 6.171], [5.53, -6.273, 6.171], [3.336, -4.731, 6.109], [-4.617, -4.731, 6.109], [5.137, -10.995, 6.109], [-0.66, -9.169, 6.548], [-2.462, -2.905, 6.548], [7.292, -9.169, 6.548], [2.445, -10.628, 6.793], [0.643, -4.364, 6.793], [4.247, -16.892, 6.793], [-3.339, -8.758, 6.846], [6.415, -15.022, 6.846], [4.613, -8.758, 6.846], [0.583, -0.874, 7.169], [4.187, -13.402, 7.169], [2.385, -7.138, 7.169], [-0.212, -6.841, 7.834], [9.542, -13.105, 7.834], [1.59, -13.105, 7.834], [0.206, -11.11, 8.235], [-1.596, -4.846, 8.235], [8.158, -11.11, 8.235], [3.706, -4.543, 8.864], [-4.246, -4.543, 8.864], [5.508, -10.807, 8.864], [1.463, -2.975, 8.987], [5.066, -15.502, 8.987], [3.264, -9.238, 8.987], [-2.432, -7.413, 9.283], [7.321, -13.677, 9.283], [5.52, -7.413, 9.283], [0.649, -8.788, 9.594], [-1.151, -2.523, 9.594], [2.458, -15.049, 9.583], [-5.071, -6.993, 9.882], [4.691, -13.249, 9.876], [2.885, -6.989, 9.878], [2.467, -11.68, 10.004], [0.66, -5.412, 10.0], [10.423, -11.678, 10.03], [-0.201, -11.356, 10.598], [-2.005, -5.08, 10.594], [7.753, -11.348, 10.597], [-1.602, -9.406, 11.031], [8.157, -15.643, 11.027], [6.351, -9.383, 11.024], [1.944, -2.786, 11.704], [5.552, -15.338, 11.634], [3.74, -9.05, 11.676], [1.506, -7.477, 12.002], [-0.298, -1.215, 12.012], [3.376, -13.745, 11.964], [3.722, -5.636, 12.101], [-4.248, -5.588, 12.048], [5.532, -11.843, 12.088], [-1.189, -7.045, 12.246], [8.574, -13.285, 12.261], [0.712, -13.313, 12.206], [2.88, -11.547, 12.842], [1.048, -5.233, 12.782], [4.684, -17.742, 12.928], [0.665, -9.978, 12.683], [-1.203, -3.748, 12.718], [8.605, -9.957, 12.643], [-1.876, -9.473, 13.385], [7.779, -15.628, 13.391], [6.0, -9.395, 13.404], [3.499, -9.75, 15.476], [-0.173, -12.504, 15.381], [5.033, -14.13, 14.954], [1.643, -16.937, 15.846], [7.508, -18.014, 15.492], [10.195, -13.97, 15.351], [7.537, -22.617, 15.569], [11.722, -19.787, 15.306], [0.221, -9.549, 19.102], [3.325, -6.447, 19.155], [2.522, -13.361, 19.062], [5.525, -10.234, 19.347], [4.601, -17.299, 19.192], [7.603, -14.132, 19.093], [6.774, -21.044, 19.33], [9.945, -17.954, 19.113], [2.95, -9.858, 22.699], [-0.125, -12.99, 22.699], [5.07, -13.773, 22.699], [1.995, -16.905, 22.699], [7.19, -17.688, 22.699], [10.266, -14.556, 22.699], [9.311, -21.603, 22.699], [12.386, -18.471, 22.699], [0.353, -9.466, 26.241], [3.428, -6.334, 26.241], [2.473, -13.381, 26.241], [5.548, -10.249, 26.241], [4.593, -17.296, 26.241], [7.668, -14.164, 26.241], [6.713, -21.211, 26.241], [9.788, -18.079, 26.241]]}, "work_of_adhesion_is_capped": "The calculated work to part is larger than the metal's own work of cohesion, so the work of adhesion is the latter. The work to part is the interface's, and a margin of under about 0.1 J/m² doesn't settle which would break first.", "notes_on_the_results": {"warnings": ["The first layer's atoms have moved sideways against one another by 0.9 Å in rms, so that layer has turned or rearranged under the rest of the film, and the results are for that structure. In PET-MAD this placing takes 1.26 J/m² to part, against a median of 1.25 for all 16."]}, "run_times": ["search of a film's placings with PET-MAD (104 atoms): 153 s on 16 vCPUs (AMD EPYC).", "r²SCAN+rVV10 relaxation of a slab, 5 runs (32 to 104 atoms): 54 to 446 s each on 16 vCPUs (AMD EPYC)."]}